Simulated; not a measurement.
{"formula": "CaSiN2", "space_group": "Pna2_1", "property": "elastic stiffness", "method": {"name": "r²SCAN, from the stresses under strains of about 1% with the atoms relaxed, at 0 K", "program": "dft", "known_error": "In our tests of r²SCAN on semiconductors and insulators without moments, the bulk modulus was typically 6% from the measured one (167 crystals), and the shear modulus 4%, mostly too high (57)."}, "notes": ["The constants are the independent ones, in Voigt's notation, with x along a and y in the plane of a and b.", "The first three moduli are a polycrystal's, as Hill's means of Reuss's and Voigt's bounds, and they give the sound speeds and the Debye temperature. The hydrostatic bulk modulus is a single crystal's, in the limit of zero pressure. The minimum conductivity is Cahill's estimate of what vibrations alone would carry in the same solid fully disordered, at high temperature, and isn't the crystal's.", "An elastically stable crystal can still have unstable vibrations.", "The remaining notes are on the crystal's structure and ground state.", "The gap in r²SCAN is typically 20 to 30% too narrow, by our tests."], "caution": "Some of these results are doubtful; see the notes after them.", "values": {"bulk_modulus_GPa": 143, "shear_modulus_GPa": 71.3, "young_modulus_GPa": 183, "poisson_ratio": 0.29, "elastically_stable": true, "elastic_constants_GPa": {"C11": 200, "C12": 165, "C13": 35.0, "C22": 281, "C23": 131, "C33": 269, "C44": 116, "C55": 43.9, "C66": 120}, "density_g_per_cm3": 3.22, "hydrostatic_bulk_modulus_GPa": 128, "bulk_modulus_bounds_GPa": [128, 157], "shear_modulus_bounds_GPa": [58.8, 83.8], "universal_anisotropy_index": 2.4, "bulk_over_shear_modulus": 2.0, "young_moduli_along_x_y_z_GPa": [94.8, 106, 191], "linear_compressibilities_along_x_y_z_per_TPa": [5.49, -1.37, 3.67], "longitudinal_sound_speed_km_per_s": 8.59, "transverse_sound_speed_km_per_s": 4.7, "mean_sound_speed_km_per_s": 5.24, "debye_temperature_K": 675, "minimum_lattice_thermal_conductivity_W_per_m_K": 1.9}, "structure": {"cell": {"a": 5.264, "b": 7.29, "c": 5.165}, "sites": [["Ca", "4a", 0.0649, 0.1212, 0], ["Si", "4a", 0.0567, 0.6256, 0.028], ["N", "4a", 0.0138, 0.5728, 0.3553], ["N", "4a", 0.1233, 0.1776, 0.4657]], "relaxed_in": "r²SCAN", "starting_structure": "a guess, made by putting other elements into a known structure and scaling its cell"}, "ground_state": {"method": "r²SCAN", "program": "dft", "energy_above_hull_meV_per_atom": 21, "magnetic_order": "none"}, "notes_on_the_results": {"notes": ["The crystal is so anisotropic that its polycrystal's shear modulus, and what follows from that, is only a rough guide.", "The remaining notes are on the crystal's structure and ground state.", "The crystal lies 21 meV per atom above another structure of this formula, one from our own calculations in space group P2_12_12_1.", "Another structure of this formula, a measured one (COD 4311197) in space group Pbca, lies 6 meV per atom below the crystal."]}, "run_times": {"this_property": ["r²SCAN relaxation in a fixed cell for the elastic constants, 7 runs (16 atoms, 96 k-points): from 8 s (3 steps) to 21 s (5 steps) on 16 vCPUs, summing to 1.9 min."]}}